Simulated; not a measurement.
{"formula": "Y3CuSnS7", "space_group": "P6_3", "property": "spin–orbit splittings at the band edges", "method": {"name": "r²SCAN with spin–orbit coupling", "program": "dft", "known_error": "In our tests on 11 semiconductors with no atom heavier than tellurium, r²SCAN's split-off energies were typically 5% under the measured ones (in Carrier and Wei, arXiv:cond-mat/0403409), while its gaps are usually too narrow, and its spin splittings have had only one test against measurement (Sakano et al., arXiv:1205.3005)."}, "notes": ["The bands, and so the gap, were made self-consistent with spin–orbit coupling, with no atom moved.", "Coordinates of k are in the reciprocal axes of the conventional cell.", "The remaining notes are on the crystal's structure and ground state.", "r²SCAN puts Cu's and Ag's filled d levels too high, so such a compound's gap is typically 0.6 to 1.1 eV too narrow, and can close."], "values": {"r²SCAN_gap_without_the_coupling_eV": 1.84, "r²SCAN_gap_with_the_coupling_eV": 1.82, "valence_top_at": "near k = (0, 0, 0.35)", "conduction_bottom_at": "near k = (0, 0, 0.35)", "valence_spin_splitting_meV": 33, "conduction_spin_splitting_meV": 1}, "structure": {"cell": {"a": 9.736, "c": 6.259}, "sites": [["Y", "6c", 0.1526, 0.3602, 0], ["Cu", "2a", 0, 0, 0.3847], ["Sn", "2b", "1/3", "2/3", 0.5648], ["S", "2b", "1/3", "2/3", 0.184], ["S", "6c", 0.0831, 0.5612, 0.7449], ["S", "6c", 0.1161, 0.2607, 0.4173]], "relaxed_in": "r²SCAN", "starting_structure": "a calculated one from the Materials Project"}, "ground_state": {"method": "r²SCAN", "program": "dft", "energy_above_hull_meV_per_atom": 15, "magnetic_order": "none"}, "notes_on_the_results": {"notes": ["Without the coupling, neither edge is a threefold level that lies clear of the other bands, so no split-off energy is given.", "Spins at the valence edge: the band's two branches lie 33 meV apart. The edge lies 0.146 Å⁻¹ from A, where time reversal makes them meet, and 44 meV higher than the band there. That is more than the splitting, so the edge has been moved by something else, and no linear coefficient describes it. Close to A the band's branches part by 2αk, with α of 0.61 eV Å along [0 0 1] and next to nothing across it, which doesn't count as the edge's.", "Spins at the conduction edge: the band's two branches lie 1.1 meV apart. The edge lies 0.146 Å⁻¹ from A, where time reversal makes them meet, and 231 meV lower than the band there. That is more than the splitting, so the edge has been moved by something else, and no linear coefficient describes it."]}, "run_times": {"this_property": ["r²SCAN+SOC single point with band energies (24 atoms, 36 k-points, with a search for the band edges over many further k-points): 91 s on 16 vCPUs (AMD EPYC)."]}}